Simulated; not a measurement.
{"formula": "SnGe3", "space_group": "P-4m2", "property": "surface energy and work function", "of": {"face": "(1 0 0)", "terminations": ["2 Ge, with SnGe at 2.08 Å beneath it as cut", "SnGe, with 2 Ge at 2.09 Å beneath it as cut"]}, "method": {"name": "r²SCAN on a slab", "program": "dft", "known_error": "In our r²SCAN tests, work functions were 0.2 eV too low on average and up to 0.7 (37 faces of 16 crystals), and five elements' mean surface energies within 21% of measurement; compounds' are untested."}, "notes": ["The surface stress is rough: in our test on one face of a metal, it went from 0.8 to 1.9 N/m with the mesh and the thickness.", "The cut breaks 4.0 Ge–Ge (2.50 Å) and 4.0 Sn–Ge (2.62 Å) bonds per nm², for the two new faces together.", "The slab's two sides differ, so its energy and stress are their means, and any pair of numbers is in the order of the terminations.", "The slab is bare and stoichiometric. A learned potential (PET-OMat) chose its cut and starting positions, from which r²SCAN relaxed it, with its middle held. A reconstruction may have been missed, and no other thickness was tried.", "The values leave out spin–orbit coupling.", "The remaining notes are on the crystal's structure and ground state.", "r²SCAN puts grey tin, the reference for Sn, about 0.1 eV per atom too far below white tin, the metal (against the real difference in Mehl et al., arXiv:2010.07168). So a metal's formation energy can be about 0.1 eV too high for each Sn atom, as our fit to measured intermetallics also finds, with a wide scatter. That changes its energy above the hull only where elemental Sn is a competing phase."], "caution": "The crystal's structure or ground state is in some doubt; see the notes after the results.", "values": {"mean_surface_energy_J_per_m2": 1.0, "work_function_eV": [4.6, 4.46], "mean_tensile_surface_stress_averaged_over_directions_N_per_m": -0.1, "outer_atoms_move_out_from_slab_middle_A": [{"Ge": {"least": -0.46, "greatest": 0.2}}, {"Sn": -0.46, "Ge": 0.23}]}, "structure": {"cell": {"a": 4.17, "c": 5.929}, "sites": [["Sn", "1a", 0, 0, 0], ["Ge", "1c", 0.5, 0.5, 0.5], ["Ge", "2g", 0, 0.5, 0.2675]], "relaxed_in": "r²SCAN", "starting_structure": "an ordered model of a disordered alloy, made by putting other elements into a structure from the Materials Project or the Crystallography Open Database and relaxing it with the learned potential PET-OMat", "slab": {"atoms": 16, "thickness_A": 16.7, "surface_cell": {"a": 4.17, "b": 5.93, "gamma": 90.0}}}, "ground_state": {"method": "r²SCAN", "program": "dft", "energy_above_hull_meV_per_atom": 48, "magnetic_order": "none"}, "notes_on_the_results": {"notes": ["Another cut of this face gives 1.04 J/m².", "The remaining notes are on the crystal's structure and ground state.", "The ground state's bands, in r²SCAN, touch or overlap only slightly, and that functional can close a real gap."]}, "run_times": {"this_property": ["The learned potential PET-OMat, first guess at the structure, which DFT may not use (4 atoms): 11 s on 4 vCPUs (Intel Xeon).", "The learned potential PET-OMat, screening and relaxations of candidate slabs, 4 runs (at most 112 atoms): from 31 s (1 face) to 2.5 min (12 faces) on 16 vCPUs (Intel Xeon), summing to 4.3 min.", "r²SCAN relaxation in a fixed cell, 4 runs (cell with vacuum): from 34 s (16 atoms, 63 k-points, 7 steps) to 2.3 min (32 atoms, 36 k-points, 11 steps) on 16 vCPUs (AMD EPYC), summing to 4.5 min.", "r²SCAN single point, 5 runs: from 11 s (8 atoms, 1,001 k-points) to 58 s (24 atoms, 91 k-points, cell with vacuum) on 16 vCPUs (AMD EPYC), summing to 3.2 min.", "r²SCAN single point, 3 runs: from 31 s (4 atoms, 2,080 k-points) to 46 s (8 atoms, 1,040 k-points) on 4 vCPUs (AMD EPYC), summing to 1.9 min.", "Together these used 3.4 vCPU-hours.", "These runs were for 4 cuts of its faces together."]}}